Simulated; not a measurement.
{"material": "amorphous Al₅₁Y₄₉ oxynitride with 43% N", "family": "amorphous high-κ oxides", "design": {"base": "Al", "second": "Y", "second_percent": 49, "third": null, "third_percent": 0, "fourth": null, "fourth_percent": 0, "nitrogen": 43}, "nominal_atomic_percent": {"Al": 22.82, "N": 23.76, "O": 31.49, "Y": 21.93}, "method": "One cell of this glass, which learned potentials quenched from the melt and DFT then relaxed. One cell's values scatter about the glass's. Springs kept the hot anions from pairing. So fast a quench leaves more disorder than a real glass has, and the composition may really crystallise or unmix. VASP then calculated the cells in r²SCAN+rVV10 at one k-point, without spin. A cell counts as relaxed if no force is over 0.15 eV/Å. A learned potential proposes how the ions follow a strain or a field, and directions in which it slides are pinned. That can leave one cell's modulus a fifth too high. The moduli are Voigt's averages, an upper bound. Neighbours are counted within 1.32 times the cation's usual distance to its three nearest anions, and their means are over the cations. The mean bond length averages each kind of bond's median. The formation energy is from the elements' crystals and molecules, whose runs had their own cutoff and k-meshes, with no correction. The electrons' responses are plain r²SCAN's. The spectrum is of independent electrons on a finer mesh, with the empty bands raised by HSE06's shift. Tauc's line is fitted where α is 30,000 to 200,000 per cm, and no gap is given where it ends well below the cells' lowest transitions. The index is at 633 nm, from ε∞ in a finite field, with that spectrum's dispersion.", "check_against_measurements": {"summary": "Against measurements on dense films and bulk glasses of oxides and oxynitrides, this method's mean error, and its root-mean-square error in a change, were: density 1% low and 5% (45 cases); Young's modulus 18% low and 21% (29 cases); index 1% high and 3% (34 cases); dielectric constant κ 3% low and 37% (76 cases); Tauc gap 13% low and 23% (31 cases, and 1 with no value). Over amorphous materials of all sorts, they were 1% high and 2% for 50 bond lengths, and 1% high and 13% for 53 coordination numbers. No formation energy or thermal conductivity was compared.", "properties": {"density": {"bar": "met", "least_change_taken_as_resolved": "12%"}, "Young's modulus": {"bar": "missed, with an error in a change of 21% (23% among films), against a bar of 11% and 64% for predicting no change", "least_change_taken_as_resolved": "26%"}, "refractive index": {"bar": "missed, with an error in a change of 4.1% among films, against a bar of 3.5% and 19% for predicting no change", "least_change_taken_as_resolved": "7%"}, "dielectric constant κ": {"bar": "missed, with an error in a change of 37% (45% among films), against a bar of 15% and 90% for predicting no change", "least_change_taken_as_resolved": "57%"}, "Tauc gap": {"bar": "missed, with an error in a change of 23%, against a bar of 9% and 39% for predicting no change", "least_change_taken_as_resolved": "26%"}, "mean bond length": {"bar": "missed, with an error in a change of 2.7% among films, against a bar of 2% and 22% for predicting no change", "least_change_taken_as_resolved": "4%"}, "mean coordination number": {"bar": "missed, with an error in a change of 13% (15% among films), against a bar of 10% and 69% for predicting no change", "least_change_taken_as_resolved": "17%"}}}, "atoms_in_the_cell": {"Al": 23, "N": 24, "O": 33, "Y": 23}, "density_g_per_cm3": 4.415, "youngs_modulus_gpa": 149.399, "mean_coordination": 5.043, "mean_bond_length_angstrom": 2.141, "formation_energy_ev_per_atom": -2.675, "static_dielectric_constant": 16.136, "refractive_index": 2.101, "tauc_gap_ev": 4.075, "bulk_modulus_gpa": 128.117, "shear_modulus_gpa": 57.213, "electronic_dielectric_constant": 4.24, "hse06_gap_between_levels_at_gamma_ev": 3.628, "failures": [], "structure_from_the_learned_potential": {"cubic_cell_side_angstrom": 11.02, "positions_angstrom": {"Al": [[4.173, 8.059, 9.349], [9.476, 6.998, 8.285], [0.864, 7.229, 5.763], [3.477, 5.781, 7.148], [8.384, 0.91, 8.107], [0.47, 4.977, 7.613], [1.436, 6.941, 9.092], [0.393, 1.996, 8.514], [0.902, 0.811, 0.375], [3.728, 8.3, 3.188], [2.218, 2.655, 2.531], [10.364, 5.514, 10.652], [8.409, 3.043, 3.627], [0.684, 3.934, 5.064], [6.533, 6.608, 7.44], [7.397, 7.359, 10.225], [2.568, 5.509, 4.078], [6.13, 10.793, 10.653], [6.771, 3.612, 6.164], [2.021, 10.36, 4.687], [9.726, 7.633, 1.709], [7.292, 0.431, 3.107], [6.772, 9.4, 8.552]], "N": [[0.772, 5.798, 4.598], [7.235, 4.256, 4.491], [1.465, 1.916, 10.009], [1.375, 1.103, 2.158], [4.616, 0.796, 10.75], [0.63, 5.246, 9.447], [9.638, 2.07, 8.857], [7.555, 10.882, 9.387], [9.764, 5.519, 7.226], [4.737, 7.082, 7.735], [10.152, 0.342, 0.54], [9.271, 10.691, 6.966], [0.657, 3.242, 6.834], [7.777, 7.828, 8.349], [5.773, 8.879, 10.058], [8.427, 8.196, 0.55], [2.838, 7.134, 10.337], [10.088, 3.607, 4.202], [3.032, 6.675, 2.704], [7.588, 2.087, 6.853], [6.639, 4.785, 7.557], [6.893, 0.21, 1.315], [1.702, 6.473, 7.271], [2.356, 3.517, 4.212]], "O": [[8.926, 6.064, 9.805], [3.82, 5.622, 5.361], [4.821, 8.33, 4.528], [2.462, 9.582, 3.168], [5.041, 2.988, 5.998], [3.916, 2.124, 2.238], [10.219, 8.004, 5.908], [0.411, 0.048, 4.925], [6.418, 6.076, 10.886], [3.162, 9.286, 8.459], [5.402, 4.464, 2.185], [1.82, 8.813, 5.671], [3.298, 4.182, 7.952], [6.02, 1.212, 4.039], [6.32, 6.871, 2.461], [6.158, 9.776, 6.898], [10.831, 8.87, 2.219], [7.674, 9.783, 3.716], [4.425, 8.938, 1.69], [1.234, 0.675, 7.604], [10.867, 8.111, 8.89], [3.388, 0.146, 5.489], [1.746, 4.007, 1.45], [7.734, 2.987, 1.979], [4.38, 4.035, 10.639], [7.066, 3.04, 10.119], [0.0, 6.648, 0.854], [1.945, 10.289, 0.156], [7.266, 7.006, 5.76], [9.708, 4.231, 0.658], [8.79, 1.243, 3.767], [9.205, 6.324, 2.807], [4.291, 1.409, 7.875]], "Y": [[5.236, 3.327, 8.694], [3.019, 0.28, 9.295], [5.728, 6.301, 4.381], [11.018, 4.876, 2.417], [4.016, 8.89, 6.485], [5.601, 2.536, 0.787], [2.246, 3.945, 10.32], [7.521, 5.227, 1.587], [3.523, 0.026, 1.627], [9.399, 9.774, 10.312], [8.495, 4.044, 8.554], [9.15, 5.743, 5.097], [0.25, 9.779, 7.125], [4.459, 6.019, 0.887], [9.906, 1.573, 5.828], [4.937, 3.144, 3.848], [1.75, 8.198, 1.148], [5.699, 0.824, 6.192], [8.173, 9.084, 5.758], [2.796, 2.307, 6.49], [10.573, 10.971, 2.764], [8.806, 2.05, 0.152], [6.666, 8.907, 1.862]]}}, "structure_relaxed_by_dft": {"cubic_cell_side_angstrom": 10.99, "positions_angstrom": {"Al": [[4.163, 8.031, 9.318], [9.453, 6.985, 8.259], [0.868, 7.211, 5.736], [3.465, 5.765, 7.137], [8.373, 0.916, 8.094], [0.469, 4.973, 7.585], [1.429, 6.928, 9.068], [0.393, 2.009, 8.495], [0.897, 0.807, 0.377], [3.718, 8.262, 3.169], [2.2, 2.641, 2.536], [10.331, 5.502, 10.618], [8.377, 3.026, 3.63], [0.678, 3.92, 5.052], [6.52, 6.595, 7.417], [7.376, 7.348, 10.181], [2.556, 5.482, 4.071], [6.103, 10.769, 10.622], [6.754, 3.606, 6.158], [2.016, 10.336, 4.653], [9.697, 7.621, 1.695], [7.256, 0.421, 3.103], [6.749, 9.385, 8.531]], "N": [[0.765, 5.774, 4.591], [7.218, 4.241, 4.493], [1.46, 1.922, 9.991], [1.358, 1.094, 2.154], [4.592, 0.806, 10.712], [0.62, 5.232, 9.412], [9.614, 2.068, 8.857], [7.53, 10.865, 9.368], [9.736, 5.506, 7.203], [4.729, 7.064, 7.714], [10.126, 0.308, 0.53], [9.258, 10.653, 6.981], [0.655, 3.236, 6.821], [7.766, 7.826, 8.318], [5.759, 8.857, 10.034], [8.409, 8.192, 0.528], [2.83, 7.107, 10.31], [10.056, 3.585, 4.196], [3.008, 6.641, 2.701], [7.582, 2.089, 6.84], [6.611, 4.78, 7.549], [6.824, 0.212, 1.325], [1.699, 6.467, 7.249], [2.347, 3.495, 4.217]], "O": [[8.896, 6.059, 9.779], [3.811, 5.602, 5.35], [4.826, 8.31, 4.49], [2.473, 9.555, 3.15], [5.033, 2.979, 6.002], [3.893, 2.111, 2.248], [10.199, 7.986, 5.893], [0.412, 0.056, 4.906], [6.393, 6.07, 10.836], [3.148, 9.253, 8.42], [5.401, 4.457, 2.196], [1.825, 8.783, 5.624], [3.288, 4.171, 7.942], [6.0, 1.218, 4.035], [6.309, 6.845, 2.444], [6.142, 9.743, 6.879], [10.809, 8.831, 2.242], [7.665, 9.747, 3.696], [4.382, 8.873, 1.647], [1.218, 0.674, 7.595], [10.839, 8.106, 8.874], [3.377, 0.147, 5.469], [1.754, 4.001, 1.459], [7.722, 2.974, 1.982], [4.371, 4.031, 10.636], [7.05, 3.05, 10.117], [10.985, 6.643, 0.835], [1.932, 10.26, 0.138], [7.25, 6.99, 5.744], [9.681, 4.217, 0.65], [8.752, 1.23, 3.766], [9.173, 6.309, 2.786], [4.283, 1.394, 7.855]], "Y": [[5.221, 3.311, 8.699], [3.003, 0.268, 9.271], [5.73, 6.256, 4.358], [10.989, 4.879, 2.41], [4.01, 8.859, 6.446], [5.597, 2.524, 0.812], [2.243, 3.945, 10.295], [7.51, 5.205, 1.547], [3.522, 0.023, 1.618], [9.408, 9.739, 10.223], [8.471, 4.035, 8.536], [9.125, 5.734, 5.076], [0.274, 9.752, 7.086], [4.44, 5.998, 0.887], [9.896, 1.577, 5.805], [4.906, 3.143, 3.851], [1.754, 8.184, 1.141], [5.684, 0.82, 6.183], [8.161, 9.057, 5.746], [2.789, 2.296, 6.474], [10.503, 10.922, 2.756], [8.792, 2.036, 0.146], [6.629, 8.876, 1.834]]}}, "run_times": ["melt and quench on the learned potential PET-MAD-S 1.6 (with VASP's single points, to correct its pressure), 6 runs (96 to 103 atoms): 6,403 to 7,623 s each on 4 vCPUs (AMD EPYC).", "r²SCAN+rVV10 relaxation in VASP, 6 runs (96 to 103 atoms): 308 to 1,053 s each on 16 vCPUs (AMD EPYC).", "r²SCAN response to a field in VASP, 4 runs (96 to 103 atoms): 1,475 to 2,536 s each on 16 vCPUs (AMD EPYC).", "r²SCAN+rVV10 force constants in VASP, 4 runs (96 to 103 atoms): 494 to 879 s each on 16 vCPUs (AMD EPYC).", "r²SCAN+rVV10 elastic constants in VASP, 6 runs (96 to 103 atoms): 1,014 to 1,592 s each on 16 vCPUs (AMD EPYC).", "HSE06 levels in VASP, 4 runs (96 to 103 atoms): 113 to 420 s each on 16 vCPUs (AMD EPYC, Intel Xeon).", "r²SCAN optical spectrum in VASP, 4 runs (96 to 103 atoms): 840 to 1,055 s each on 16 vCPUs (AMD EPYC)."]}